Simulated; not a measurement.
{"formula": "C12H18ClIrO", "space_group": "P-1", "property": "orbital make-up of the electronic states", "method": {"name": "r²SCAN+rVV10, with Löwdin's projections of the states", "program": "our DFT code", "known_error": "In our tests on 61 crystals, our DFT code and VASP agreed within 0.05 eV on a centre and 1 point on a share nine times in ten, but another choice of orbitals often changes a share by 10 to 60% of itself, and typically moves a centre by 0.1 eV, or by 0.3 for an early metal's d and 0.7 for a metal's p."}, "notes": ["Our DFT code projects the states on free atoms' orbitals, made orthogonal by Löwdin's method, and our own script averages over energy, so counts and shares are approximate.", "A shell's centre is the mean energy of the middle 80% of its filled states, over all its element's atoms, and its marks are the means around their 10% and 90% points. Its count includes its share of the bonds, so a formally empty shell has one too.", "What a shell has below the lowest energy that is counted, as in the 2s bands of N, O and F, is left out, so its count can be short.", "Energies are from the valence-band top, and states are counted down to −12 eV. A shell may have gaps between its marks, so its centre is a mean and needn't be a level. Weight in a distant band can pull a mark far out, and the centre too.", "The shares of the highest filled and the lowest empty state are means over any states that are degenerate with them. Those within 0.3 eV can differ, since a flatter band nearby can outweigh that state.", "The rest of the states lies in shells that aren't named, such as most elements' outer s, or in no orbital, as between the atoms. Most metals' empty p shells aren't projected on, so their neighbours' counts and shares take in part of that weight.", "These states are calculated without spin–orbit coupling, which would split Ir 5d.", "The remaining notes are on the crystal's structure and ground state.", "In a crystal of molecules, the gap in r²SCAN+rVV10 was typically 35 to 45% narrower than by G₀W₀ in our tests."], "structure": {"cell": {"a": 7.477, "b": 7.98, "c": 11.585, "alpha": 77.5, "beta": 79.03, "gamma": 67.22}, "sites": [["Ir", "2i", 0.1355, 0.3555, 0.2704], ["H", "2i", 0.0032, 0.1465, 0.4577], ["H", "2i", 0.009, 0.8158, 0.1568], ["H", "2i", 0.0823, 0.7536, 0.0122], ["H", "2i", 0.1685, 0.2236, 0.5036], ["H", "2i", 0.1426, 0.7603, 0.3395], ["H", "2i", 0.2214, 0.8388, 0.0756], ["H", "2i", 0.1851, 0.504, 0.936], ["H", "2i", 0.2565, 0.0418, 0.4167], ["H", "2i", 0.2418, 0.265, 0.986], ["H", "2i", 0.3041, 0.5878, 0.435], ["H", "2i", 0.3102, 0.9593, 0.8941], ["H", "2i", 0.2959, 0.7729, 0.6382], ["H", "2i", 0.3938, 0.7205, 0.3127], ["H", "2i", 0.429, 0.3492, 0.9172], ["H", "2i", 0.4252, 0.0387, 0.7581], ["H", "2i", 0.4279, 0.9208, 0.599], ["H", "2i", 0.4635, 0.0144, 0.1105], ["H", "2i", 0.4867, 0.2842, 0.4632], ["C", "2i", 0.1086, 0.4907, 0.6804], ["C", "2i", 0.1394, 0.1719, 0.4321], ["C", "2i", 0.1339, 0.7513, 0.0945], ["C", "2i", 0.2525, 0.5621, 0.1473], ["C", "2i", 0.287, 0.6528, 0.3428], ["C", "2i", 0.2925, 0.379, 0.9775], ["C", "2i", 0.3182, 0.5156, 0.2648], ["C", "2i", 0.3248, 0.3994, 0.0958], ["C", "2i", 0.4422, 0.2499, 0.1794], ["C", "2i", 0.4451, 0.3245, 0.2799], ["C", "2i", 0.4436, 0.7762, 0.6172], ["C", "2i", 0.4522, 0.9438, 0.8416], ["O", "2i", 0.2592, 0.3837, 0.652], ["Cl", "2i", 0.03, 0.1517, 0.2006]], "relaxed_in": "r²SCAN+rVV10", "starting_structure": "a measured one from the Crystallography Open Database"}, "values": {"filled_shells": {"Ir 5d": {"electrons_per_atom": 7.4, "centre_eV": -2.76, "lower_mark_eV": -7.1, "upper_mark_eV": -0.4}, "H 1s": {"electrons_per_atom": 0.7, "centre_eV": -5.19, "lower_mark_eV": -9.5, "upper_mark_eV": -3.0}, "C 2p": {"electrons_per_atom": 2.9, "centre_eV": -5.18, "lower_mark_eV": -8.3, "upper_mark_eV": -2.3}, "O 2p": {"electrons_per_atom": 4.5, "centre_eV": -6.34, "lower_mark_eV": -8.9, "upper_mark_eV": -2.8}, "Cl 3p": {"electrons_per_atom": 5.5, "centre_eV": -2.1, "lower_mark_eV": -4.1, "upper_mark_eV": -0.5}}, "shares_within_0.3_eV_of_the_valence_band_top_percent": {"Ir 5d": 38, "C 2p": 32, "Cl 3p": 20, "H 1s": 4, "O 2p": 1, "the rest": 4}, "shares_within_0.3_eV_of_the_conduction_band_bottom_percent": {"C 2p": 37, "Ir 5d": 32, "Cl 3p": 14, "H 1s": 4, "O 2p": 2, "the rest": 10}, "shares_of_the_highest_filled_state_percent": {"Ir 5d": 37, "C 2p": 33, "Cl 3p": 20, "H 1s": 4, "O 2p": 2, "the rest": 4}, "shares_of_the_lowest_empty_state_percent": {"C 2p": 35, "Ir 5d": 32, "Cl 3p": 14, "H 1s": 5, "O 2p": 2, "the rest": 11}}, "ground_state": {"method": "r²SCAN+rVV10", "program": "our DFT code", "energy_above_hull_meV_per_atom": 111, "magnetic_order": "none"}, "notes_on_the_results": {"notes": ["The remaining notes are on the crystal's structure and ground state.", "Its volume ends 6% smaller than in the measured structure from which it began. The calculation leaves out thermal and zero-point expansion."]}, "run_times": {"this_property": ["Our DFT code, r²SCAN+rVV10 single point with density of states (66 atoms, 48 k-points, 320-point k-mesh for the density of states): 3.7 min on 16 vCPUs (Intel Xeon)."]}}